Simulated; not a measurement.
{"formula": "ZnVSiO5", "space_group": "P-1", "property": "magnetic ground state among collinear orders", "method": {"name": "r²SCAN+U (U = 1 eV on V)", "program": "dft", "known_error": "On oxides and halides with a U in our tests, it told rightly whether a magnet has a net moment or is an antiferromagnet in 158 of 184, missed measured ordered moments by 0.3 μB on average, and gave an order to 10 of 11 that really have none. Its competing phases and elements may have used one too. Put on one zero, their energies agreed within 0.13 meV per atom in nine of ten, but about one magnetic run in fifty ended in another state."}, "notes": ["The moments are spins alone, and a site's is that within a sphere whose radius is about 0.4 of its atom's shortest bond.", "A label such as V1 counts that element's sites, in the structure's order.", "A U can give moments to a compound with one d electron that really has none, as it does the metal SrVO₃, and VO₂, whose ions really pair."], "caution": "Some of these results are doubtful; see the notes after them.", "structure": {"cell": {"a": 5.139, "b": 5.46, "c": 7.087, "alpha": 106.6, "beta": 107.04, "gamma": 101.23}, "sites": [["Zn", "2i", 0.274, 0.6627, 0.2733], ["V", "1a", 0, 0, 0], ["V", "1b", 0, 0, 0.5], ["Si", "2i", 0.3154, 0.6461, 0.7571], ["O", "2i", 0.0818, 0.6514, 0.8727], ["O", "2i", 0.1026, 0.955, 0.2715], ["O", "2i", 0.2389, 0.7682, 0.5719], ["O", "2i", 0.3379, 0.3415, 0.6667], ["O", "2i", 0.3653, 0.1888, 0.0675]], "relaxed_in": "r²SCAN+U (U = 1 eV on V)", "starting_structure": "a calculated one from the Alexandria database"}, "values": {"magnetic_order": "ferromagnetic", "kind_of_order_is_decided_in_this_method": false, "net_moment_μB_per_formula_unit": 1.0, "magnetisation_T": 0.13, "site_moments_μB": {"V1": 0.78, "V2": 0.83, "O2": -0.05, "O5": -0.04}, "list_of_orders": [{"order": "parallel spins", "energy_meV_per_magnetic_atom": 0}, {"order": "spins opposed in none of the V1–V2 pairs at 3.54 Å, none of the V1–V1 pairs at 5.14 Å and all at 5.46 Å", "energy_meV_per_magnetic_atom": 0.2}, {"order": "spins opposed in none of the V1–V2 pairs at 3.54 Å, half of the V1–V1 pairs at 5.14 Å and none at 5.46 Å", "energy_meV_per_magnetic_atom": 1.0}, {"order": "spins opposed in all of the V1–V2 pairs at 3.54 Å, all of the V1–V1 pairs at 5.14 Å and none at 5.46 Å", "energy_meV_per_magnetic_atom": 13.7}]}, "ground_state": {"method": "r²SCAN+U", "program": "dft", "energy_above_hull_meV_per_atom": 46}, "notes_on_the_results": {"notes": ["By their coarse meshes of k-points, the list's energies can be several meV off.", "The magnetic order is undecided, since the lowest states are too close to rank with confidence. One of them has opposed spins and no net moment, and the values are for another. The pairs that O bridges at over 140° are V–O–V at 3.54 Å (142°).", "This is the lowest state found from 14 collinear starts. The list's distances and energies, per V, are from rougher runs with fewer k-points, on the structure relaxed from parallel spins. With the full k-points, and relaxed only where that promised a gain, the best other state lies 0.2 meV per V higher. The gap depends on the order: in r²SCAN+U and on the same k-points, another state, with opposed spins and no net moment, has a gap that is 0.11 eV wider. The list leaves out further states, from +1.8 up.", "The electrons with a U may settle in several states, and this is the lowest that a search found in this cell."]}}